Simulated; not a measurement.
{"formula": "ZnV2O6", "space_group": "Pbcn", "property": "point defect", "of": {"defect": "V on Zn's site"}, "method": {"name": "HSE06 supercell at one k-point, with the atoms held where r²SCAN left them after a search in PBEsol, and corrected for its size", "program": "VASP 6.6.1, with our DFT code for the band gap and the permittivities, and pydefect 0.10.1 for the correction", "known_error": "This sort of defect wasn't checked systematically, but donors' levels deeper than 0.1 eV were 0.3 eV from measured ones on average, and anion vacancies' 0.5 eV."}, "notes": ["Charges from +3 to −3 were calculated, in a supercell of 144 atoms whose images lie 11.1 Å apart. There, at one mean-value k-point, away from Γ, VASP relaxed 36 defect structures with PBEsol, and then, with r²SCAN, the best at each charge that the defect held. A relaxation stops, often at its first step in the second functional, once it is predicted to gain under 4 meV more in the first or 8 meV in the second, and that gain is counted. One that runs out of steps may have up to 50 meV left. The size correction (after Kumagai and Oba) uses a static permittivity of 22 to 34 by axis.", "Only the nearest neighbours are listed, so longer bonds may be left out.", "In such a compound of V, HSE06's gap may be too wide as well as too narrow, and the levels' depths err with it.", "The remaining notes are on the crystal's structure and ground state.", "In our tests on thirteen oxides of pentavalent V, the gap in r²SCAN was from 13% narrower than the measured one to 30% wider, and more often wider."], "caution": "Some of these results are doubtful; see the notes after them.", "values": {"host_band_gap_eV": 3.51, "stable_charges": null, "transition_levels": [{"charges": "+3/+2", "above_valence_band_eV": null, "below_conduction_band_eV": null}, {"charges": "+2/+1", "above_valence_band_eV": null, "below_conduction_band_eV": null}, {"charges": "+1/-3", "above_valence_band_eV": null, "below_conduction_band_eV": null}]}, "structure": {"cell": {"a": 13.515, "b": 5.589, "c": 4.778}, "sites": [["Zn", "4c", 0, 0.188, 0.25], ["V", "8d", 0.1627, 0.3158, 0.7464], ["O", "8d", 0.0837, 0.1247, 0.5988], ["O", "8d", 0.0984, 0.3997, 0.0516], ["O", "8d", 0.2467, 0.3644, 0.4046]], "relaxed_in": "r²SCAN", "starting_structure": "a calculated one from the Materials Cloud three-dimensional crystals database, as copied in the data set Massive Atomic Diversity"}, "ground_state": {"method": "r²SCAN", "program": "our DFT code", "energy_above_hull_meV_per_atom": 11, "magnetic_order": "none"}, "notes_on_the_results": {"notes": ["VASP then ran HSE06 on seven of the defect's structures and on the perfect cell, with the atoms held. Those are the states that were stable in r²SCAN or might become so, with any other spin that lay lowest in PBEsol but that neither of the two could hold, and the hybrid hasn't tested any other charge. The valence-band top is the perfect cell's highest level, moved by r²SCAN's step from its k-point to the true top, and the gap of 3.5 eV is HSE06's by our DFT code.", "As the Fermi level rises through the gap, the defect's charge seems to go from +3 to +2, then +1, then −3. (+3/+2) isn't settled, and came out 1.53 eV above the valence-band top and 1.97 eV below the conduction-band bottom. (+2/+1) isn't settled, and came out 2.09 eV above the valence-band top and 1.42 eV below the conduction-band bottom. (+1/−3) isn't settled, and came out 2.67 eV above the valence-band top and 0.84 eV below the conduction-band bottom. It takes more than one electron at once (negative U), and there the charge 0 lies 0.05 eV higher, −1 lies 0.19 eV higher and −2 lies 0.41 eV higher.", "Counting from the valence-band top, the study from r²SCAN's energies, in the same gap, has (+3/+2) at 1.96 eV; (+2/+1) at 2.23 eV; (+1/0) at 2.59 eV; (0/−1) at 2.95 eV; (−1/−2) at 3.01 eV; (−2/−3) at 3.31 eV. Not all of that study's levels are settled.", "At a charge of +3, it has 6 O at 1.73 to 2.13 Å, where Zn had 6 O at 2.02 to 2.20 Å. At a charge of +2, with one unpaired electron and 78% of the atoms' spin on one V, it has 6 O at 1.74 to 2.14 Å, where Zn had 6 O at 2.02 to 2.20 Å. At a charge of +1, with two unpaired electrons and 71% of the atoms' spin on one V, it has 6 O at 1.91 to 2.07 Å, where Zn had 6 O at 2.02 to 2.20 Å. At a charge of −3, with four unpaired electrons and 80% of the atoms' spin on six V, it has 6 O at 1.92 to 2.10 Å, where Zn had 6 O at 2.02 to 2.20 Å.", "At a charge of −3, HSE06 leaves a force of 2.7 eV/Å, net of any in the perfect cell, on an atom, so that state might gain up to some tenths of an eV by relaxing.", "Where V has a partly filled d or f shell, its levels are less sure, since its structures and spins come from semilocal functionals, and a hybrid too can misplace such a shell. At a charge of −3 the host's own atoms have taken moments in the hybrid, which the runs without spin lack. That can make it far too stable, so these levels and energies can't be trusted.", "The remaining notes are on the crystal's structure and ground state.", "Another structure of this formula, one from the Materials Project in space group C2/m, lies 6 meV per atom below the crystal."]}, "run_times": {"this_property": ["Our DFT code, r²SCAN single point (36 atoms, 24 k-points): 17 s on 4 vCPUs (AMD EPYC).", "Our DFT code, HSE06 single point with band energies (36 atoms, 24 k-points, bands at 6 k-points): 4.4 min on 16 vCPUs (AMD EPYC).", "Our DFT code, r²SCAN single point with band energies (36 atoms, 64 k-points, bands at 4 k-points): 8 s on 16 vCPUs (AMD EPYC).", "Our DFT code, r²SCAN DFPT Γ-point phonons, permittivity and Born charges with their ground state (36 atoms, 40 k-points, further k-points of its own for the field's response): 1.8 min on 16 vCPUs (AMD EPYC).", "pydefect, finite-size charge corrections, 46 runs: 2 to 5 s each on 4 vCPUs, summing to 2.1 min.", "Its runs, timed or not, include those on the perfect crystal, and the semilocal search for the defect's structures."]}}